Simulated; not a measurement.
{"formula": "CaAu2ZnGa", "space_group": "I-4m2", "property": "Bader charges", "method": {"name": "r²SCAN, with Bader's analysis of the density", "program": "our DFT code", "known_error": "In our tests on over 100 crystals, our DFT code's and VASP's mean charges of an element differed by 0.01 e in the median, and by about 0.3 e at most, in perchlorates, where our DFT code's match a calculation with all the electrons."}, "notes": ["A Bader charge is not an oxidation state: in a salt it's usually smaller, and in an alloy it also counts how the atoms share the space.", "Our own script averages the atoms' charges, and gives any maximum of the density on a bond between two like atoms of a non-metal or metalloid to those atoms.", "Electrons between the atoms, as in an electride, count as an atom's unless the density has a maximum there.", "The values leave out spin–orbit coupling."], "values": {"mean_charges_e": {"Ca": 1.47, "Au": -1.13, "Zn": 0.37, "Ga": 0.42}, "mean_basin_volumes_Å3": {"Ca": 14.3, "Au": 27.7, "Zn": 14.9, "Ga": 16.4}}, "structure": {"cell": {"a": 4.122, "c": 11.877}, "sites": [["Ca", "2a", 0, 0, 0], ["Au", "4e", 0, 0, 0.3849], ["Zn", "2c", 0, 0.5, 0.25], ["Ga", "2d", 0, 0.5, 0.75]], "relaxed_in": "r²SCAN", "starting_structure": "a calculated one from the Alexandria database"}, "ground_state": {"method": "r²SCAN", "program": "our DFT code", "energy_above_hull_meV_per_atom": 15, "magnetic_order": "none"}, "run_times": {"this_property": ["Our DFT code, r²SCAN single point with Bader charges (5 atoms, 864 k-points): 20 s on 4 vCPUs (AMD EPYC)."]}}